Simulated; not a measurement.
{"material": "amorphous Hf₀.₇B₀.₃O₁.₈₅ on monolayer MoS₂", "family": "amorphous insulators on monolayer channels", "design": {"channel": "MoS2", "host": "Hf", "guest": "B", "share": 0.3, "nitrogen": 0}, "what": "one periodic stack of amorphous Hf₀.₇B₀.₃O₁.₈₅ and monolayer MoS₂, with two interfaces", "formula": "Hf28Mo12B12H8O78S24", "method": "A stack is periodic, with one perfect trigonal prismatic sheet of 12 formula units between the two faces of a film of the insulator. The film was melted and quenched alone by the learned potential PET-MAD, with every mass set to 25 u, and four hydrogens on each face, which extra anions balance (two H₂O in an oxide). Restraints kept it within 21 Å, the anions apart, and each hydrogen on an anion near its face. That potential, with D3's dispersion, laid the sheet on the film and set the stack's height. Then r²SCAN+rVV10 relaxed its atoms for up to about eight steps at Γ, and r²SCAN at one other k-point lined up the sheet and the film's middle by the potentials at their atoms. The insulator's edges are medians over 6 cells of the glass alone, which PET-MAD quenched and r²SCAN relaxed. They are from PBE0 with 1/ε∞ of exact exchange, in one snapshot of PET-MAD's zero-point and 300 K vibrations. The sheet is cut from the 2H crystal, as r²SCAN+rVV10 relaxes that. Its edges are the free sheet's in HSE06, each moved as spin–orbit coupling moves r²SCAN's. The code is our DFT code, but for the crystal, the spin–orbit shifts and the glass's ε∞, which are VASP's.", "check_against_measurements": {"summary": "This method failed its check, against 20 barriers for holes by photoemission on MoS₂ and WS₂ of one or more layers. A change of insulator was 1.31 eV off (root mean square), where 0.5 was allowed and predicting no change gives 1.28. The values were 1.0 eV off, and the worst, one each of TiO₂ and ZnO, 2.5 eV. Three changes of channel on silica were 0.95 eV off, against 0.57. Six conduction edges by internal photoemission were from 0.4 eV too low to 1.4 eV too high. These figures are from before hydrogen was tethered to the anions in the melt. The channel's gap, which the barrier for electrons subtracts, is unchecked, as are the density, the permittivity and the bonds.", "properties": {}}, "caveats": ["The barriers rest on the dipoles of the film's faces, which the potential and the assumed amount of hydrogen set, and the standard errors leave that out. The potential feels no long-range field, and nothing keeps a film unpolarised. So a stack's barriers are for the film's middle, between faces whose own can differ by 2 eV. An insulator that is grown on a sheet may meet it quite differently, and its screening of the sheet's gap isn't included.", "A stack has a gap if r²SCAN gives it over 0.3 eV at its one k-point. The others are averaged in, and the mean is unsound if they are the majority.", "By our own rule, a cell is partly crystallised if its cations' strongest Bragg peak is over half a perfect crystal's. Glassy ones have 0.15 to 0.4 of it, and some lie between.", "The hybrid's gaps of these glasses can miss those of real films by about 2 eV either way. Silica's is 9.9 eV against a measured 8.9 (Afanas'ev and Stesmans, 2000).", "The quick quench leaves defects in some films, such as molecules of water, or silicon with under four anions."], "against_photoemission": "This very pair wasn't compared. In the check's HfO₂ on multilayer MoS₂, the barrier for holes is 0.19 eV above the median of 2 series of measurements (whose values span 0.2 eV). This design may miss by another amount.", "this_stack": {"electron_barrier_ev": 1.92, "hole_barrier_ev": 2.815, "r2scan_gap_at_one_k_point_ev": 2.136}, "mean_of_all_stacks": {"electron_barrier_ev": 2.389, "hole_barrier_ev": 2.337, "percent_with_a_gap": 100.0}, "partly_crystallised": false, "strongest_bragg_peak_of_the_cations": 0.224, "closest_pair_across_without_hydrogen": {"atoms": "S–O", "angstrom": 3.06}, "hydrogens_on_no_anion": 0, "oxygens_with_two_or_more_hydrogens": 1, "quench_ps": 14.7, "structure_from_learned_potential": {"lattice_angstrom": [[11.0, 0.0, 0.0], [-5.5, 9.526, 0.0], [0.0, 0.0, 25.772]], "sites_fractional": [["Mo", 0.1813, 0.6658, 0.0606], ["S", 0.8485, 0.3326, 0.0007], ["S", 0.8489, 0.3313, 0.1215], ["Mo", 0.3477, 0.9985, 0.0605], ["S", 0.0145, 0.6652, 0.0007], ["S", 0.0165, 0.6671, 0.1215], ["Mo", 0.1808, 0.1652, 0.0602], ["S", 0.8479, 0.8317, 0.0006], ["S", 0.849, 0.8333, 0.1214], ["Mo", 0.3477, 0.4989, 0.0607], ["S", 0.0141, 0.1654, 0.0001], ["S", 0.0152, 0.1659, 0.1207], ["Mo", 0.5146, 0.8323, 0.0606], ["S", 0.181, 0.4989, 0.0002], ["S", 0.1812, 0.4992, 0.1209], ["Mo", 0.5137, 0.3309, 0.0615], ["S", 0.1809, 0.9984, 0.0002], ["S", 0.1816, 0.9996, 0.1207], ["Mo", 0.6818, 0.6665, 0.0616], ["S", 0.3487, 0.3324, 0.0003], ["S", 0.3463, 0.3316, 0.121], ["Mo", 0.8484, 0.9987, 0.0607], ["S", 0.5156, 0.6657, 0.0006], ["S", 0.5138, 0.6664, 0.1211], ["Mo", 0.6818, 0.1651, 0.0608], ["S", 0.348, 0.8322, 0.0003], ["S", 0.348, 0.8325, 0.1207], ["Mo", 0.8508, 0.4988, 0.0618], ["S", 0.515, 0.1659, 0.0006], ["S", 0.5141, 0.1645, 0.1212], ["Mo", 0.0149, 0.8321, 0.0608], ["S", 0.6838, 0.4985, 0.0035], ["S", 0.6821, 0.4988, 0.1215], ["Mo", 0.0146, 0.3319, 0.0606], ["S", 0.6818, 0.9983, 0.0005], ["S", 0.6814, 0.9984, 0.121], ["O", 0.6149, 0.5465, 0.6601], ["Hf", 0.1566, 0.4054, 0.8148], ["B", 0.2135, 0.7999, 0.6076], ["O", 0.5006, 0.9088, 0.7173], ["O", 0.2005, 0.5089, 0.7394], ["O", 0.1706, 0.718, 0.5621], ["O", 0.1849, 0.2677, 0.7607], ["O", 0.963, 0.2932, 0.7666], ["O", 0.071, 0.0108, 0.5746], ["O", 0.8502, 0.463, 0.7315], ["Hf", 0.3415, 0.6645, 0.5742], ["O", 0.6071, 0.6902, 0.7993], ["Hf", 0.004, 0.6514, 0.5053], ["O", 0.5954, 0.1049, 0.4472], ["O", 0.9429, 0.4512, 0.626], ["Hf", 0.6231, 0.8953, 0.7822], ["Hf", 0.7181, 0.5733, 0.451], ["O", 0.9202, 0.6172, 0.4327], ["O", 0.2602, 0.7659, 0.7721], ["Hf", 0.6024, 0.1179, 0.7052], ["B", 0.7984, 0.4763, 0.7777], ["Hf", 0.4848, 0.2705, 0.6184], ["O", 0.4836, 0.8747, 0.5419], ["O", 0.3793, 0.1289, 0.5618], ["Hf", 0.778, 0.2997, 0.451], ["O", 0.8883, 0.6392, 0.6191], ["O", 0.8077, 0.4104, 0.821], ["Hf", 0.0558, 0.7969, 0.392], ["O", 0.009, 0.3069, 0.8647], ["Hf", 0.1953, 0.0636, 0.5081], ["Hf", 0.3323, 0.7138, 0.6999], ["B", 0.3103, 0.7261, 0.8176], ["O", 0.7668, 0.934, 0.4963], ["O", 0.5408, 0.2363, 0.3511], ["O", 0.9718, 0.4441, 0.4926], ["O", 0.3997, 0.6982, 0.389], ["Hf", 0.5035, 0.0618, 0.5223], ["Hf", 0.8171, 0.2362, 0.834], ["O", 0.8161, 0.6231, 0.5238], ["Hf", 0.3884, 0.4365, 0.5034], ["O", 0.7828, 0.774, 0.4183], ["O", 0.3312, 0.8059, 0.6301], ["Hf", 0.3034, 0.4207, 0.6989], ["Hf", 0.6746, 0.8803, 0.5609], ["O", 0.2301, 0.0104, 0.3739], ["B", 0.8524, 0.5027, 0.6215], ["O", 0.6959, 0.1398, 0.8929], ["Hf", 0.7942, 0.231, 0.6015], ["B", 0.6354, 0.5368, 0.3342], ["O", 0.1567, 0.868, 0.6296], ["O", 0.779, 0.351, 0.3758], ["O", 0.5076, 0.4136, 0.5599], ["O", 0.2091, 0.7491, 0.3995], ["O", 0.7318, 0.5561, 0.7781], ["O", 0.0533, 0.7779, 0.7737], ["O", 0.6884, 0.9242, 0.3818], ["B", 0.256, 0.28, 0.4214], ["B", 0.9852, 0.8419, 0.7513], ["O", 0.109, 0.659, 0.7044], ["O", 0.4472, 0.8111, 0.8264], ["Hf", 0.0617, 0.308, 0.4943], ["B", 0.3428, 0.7838, 0.3852], ["O", 0.4321, 0.9199, 0.3675], ["Hf", 0.6694, 0.6706, 0.7246], ["O", 0.3424, 0.4284, 0.8494], ["Hf", 0.9948, 0.4247, 0.7033], ["O", 0.6945, 0.4619, 0.3144], ["O", 0.802, 0.2255, 0.683], ["B", 0.1286, 0.728, 0.7505], ["Hf", 0.5518, 0.4896, 0.8255], ["Hf", 0.4356, 0.0816, 0.3996], ["O", 0.7892, 0.8048, 0.5981], ["O", 0.5667, 0.1366, 0.6259], ["O", 0.9769, 0.7153, 0.3269], ["O", 0.0127, 0.0425, 0.6684], ["O", 0.5273, 0.6652, 0.5716], ["O", 0.6234, 0.5144, 0.8933], ["O", 0.5897, 0.5091, 0.3853], ["O", 0.4617, 0.6391, 0.7116], ["O", 0.4629, 0.4199, 0.7416], ["O", 0.2794, 0.5524, 0.6402], ["Hf", 0.9914, 0.1239, 0.7377], ["Hf", 0.9736, 0.8606, 0.634], ["O", 0.544, 0.5994, 0.4661], ["O", 0.7075, 0.2107, 0.5315], ["O", 0.0552, 0.1054, 0.4717], ["O", 0.5005, 0.2356, 0.7071], ["O", 0.009, 0.9745, 0.3783], ["O", 0.3428, 0.2544, 0.4534], ["B", 0.487, 0.3074, 0.75], ["O", 0.0098, 0.9661, 0.7696], ["O", 0.8988, 0.2004, 0.4434], ["O", 0.2315, 0.382, 0.4408], ["O", 0.7142, 0.4051, 0.6088], ["O", 0.0787, 0.2956, 0.674], ["Hf", 0.6789, 0.5917, 0.589], ["O", 0.8984, 0.7754, 0.7087], ["O", 0.7291, 0.8761, 0.7234], ["O", 0.7428, 0.0337, 0.6088], ["Hf", 0.5821, 0.7029, 0.3867], ["O", 0.2001, 0.2132, 0.3756], ["O", 0.6202, 0.6442, 0.3149], ["O", 0.8335, 0.0377, 0.812], ["O", 0.3446, 0.0208, 0.4733], ["B", 0.1473, 0.0709, 0.3737], ["O", 0.5094, 0.2913, 0.7997], ["O", 0.6538, 0.378, 0.467], ["O", 0.9806, 0.2495, 0.5682], ["O", 0.2168, 0.2645, 0.5402], ["O", 0.5172, 0.5017, 0.2178], ["O", 0.2549, 0.5108, 0.5235], ["O", 0.3095, 0.2825, 0.644], ["O", 0.666, 0.1062, 0.7782], ["O", 0.0787, 0.8523, 0.4811], ["B", 0.6737, 0.3477, 0.3473], ["Hf", 0.8687, 0.9936, 0.4312], ["Hf", 0.1081, 0.1953, 0.6095], ["O", 0.2205, 0.602, 0.8392], ["H", 0.5525, 0.5712, 0.2453], ["H", 0.9052, 0.6269, 0.3131], ["H", 0.5469, 0.4364, 0.2281], ["H", 0.6242, 0.9597, 0.3762], ["H", 0.6738, 0.5049, 0.9219], ["H", 0.8792, 0.0008, 0.8336], ["H", 0.5971, 0.0891, 0.8996], ["H", 0.3484, 0.4647, 0.8841]]}, "structure_after_r2scan": {"lattice_angstrom": [[11.0, 0.0, 0.0], [-5.5, 9.526, 0.0], [0.0, 0.0, 25.772]], "sites_fractional": [["Mo", 0.2129, 0.6497, 0.0594], ["S", 0.8797, 0.3163, 0.9989], ["S", 0.8798, 0.3156, 0.1203], ["Mo", 0.3788, 0.9825, 0.0596], ["S", 0.0459, 0.6493, 0.999], ["S", 0.0469, 0.6499, 0.1203], ["Mo", 0.2124, 0.1494, 0.0592], ["S", 0.8785, 0.8154, 0.9991], ["S", 0.8794, 0.8168, 0.1203], ["Mo", 0.3796, 0.483, 0.0598], ["S", 0.0456, 0.1494, 0.9986], ["S", 0.046, 0.1494, 0.1199], ["Mo", 0.546, 0.8166, 0.0594], ["S", 0.2133, 0.4829, 0.9988], ["S", 0.2125, 0.4828, 0.12], ["Mo", 0.5451, 0.3157, 0.06], ["S", 0.212, 0.9821, 0.9989], ["S", 0.2122, 0.9829, 0.1201], ["Mo", 0.7124, 0.65, 0.0601], ["S", 0.3795, 0.3166, 0.9989], ["S", 0.378, 0.3153, 0.1202], ["Mo", 0.8792, 0.9828, 0.0594], ["S", 0.5461, 0.6499, 0.9992], ["S", 0.5457, 0.6506, 0.1203], ["Mo", 0.7129, 0.1498, 0.0595], ["S", 0.3793, 0.8165, 0.9988], ["S", 0.3792, 0.8161, 0.1201], ["Mo", 0.8806, 0.4826, 0.06], ["S", 0.5453, 0.1495, 0.9994], ["S", 0.5457, 0.1489, 0.1203], ["Mo", 0.0456, 0.8158, 0.0596], ["S", 0.7138, 0.4826, 0.0007], ["S", 0.713, 0.4827, 0.1205], ["Mo", 0.046, 0.316, 0.0593], ["S", 0.7127, 0.9832, 0.9988], ["S", 0.7128, 0.983, 0.1201], ["O", 0.6153, 0.54, 0.6589], ["Hf", 0.1518, 0.4097, 0.8152], ["B", 0.2086, 0.8088, 0.6089], ["O", 0.4977, 0.9102, 0.717], ["O", 0.1979, 0.5147, 0.7392], ["O", 0.1659, 0.7291, 0.5628], ["O", 0.179, 0.2709, 0.7607], ["O", 0.9583, 0.2999, 0.7662], ["O", 0.0607, 0.0154, 0.5748], ["O", 0.8518, 0.4755, 0.7323], ["Hf", 0.3312, 0.67, 0.5737], ["O", 0.5948, 0.6893, 0.7969], ["Hf", 0.9813, 0.6593, 0.514], ["O", 0.5828, 0.1145, 0.4475], ["O", 0.9411, 0.4593, 0.6251], ["Hf", 0.6198, 0.8998, 0.7818], ["Hf", 0.707, 0.5737, 0.4483], ["O", 0.9119, 0.6209, 0.439], ["O", 0.2558, 0.771, 0.7714], ["Hf", 0.5961, 0.12, 0.7036], ["B", 0.7952, 0.484, 0.778], ["Hf", 0.4814, 0.2826, 0.6195], ["O", 0.4762, 0.8823, 0.5424], ["O", 0.3717, 0.1397, 0.5619], ["Hf", 0.7659, 0.3073, 0.4543], ["O", 0.8964, 0.6493, 0.6055], ["O", 0.8034, 0.4166, 0.8211], ["Hf", 0.0435, 0.7993, 0.3967], ["O", 0.0034, 0.3112, 0.8641], ["Hf", 0.1857, 0.07, 0.5091], ["Hf", 0.329, 0.7178, 0.6995], ["B", 0.3064, 0.7307, 0.8167], ["O", 0.7641, 0.942, 0.5007], ["O", 0.5277, 0.2381, 0.3504], ["O", 0.9549, 0.4498, 0.4991], ["O", 0.388, 0.7041, 0.3898], ["Hf", 0.4912, 0.067, 0.5229], ["Hf", 0.8117, 0.2418, 0.8329], ["O", 0.7885, 0.6386, 0.5212], ["Hf", 0.3773, 0.4387, 0.5023], ["O", 0.7701, 0.7787, 0.4199], ["O", 0.3257, 0.8122, 0.6311], ["Hf", 0.2965, 0.4236, 0.6987], ["Hf", 0.6661, 0.8898, 0.5643], ["O", 0.2159, 0.0128, 0.3752], ["B", 0.8528, 0.5109, 0.6155], ["O", 0.6856, 0.1393, 0.8889], ["Hf", 0.7871, 0.2398, 0.6011], ["B", 0.6201, 0.5416, 0.3332], ["O", 0.1525, 0.8777, 0.6311], ["O", 0.7618, 0.3686, 0.3798], ["O", 0.4936, 0.4208, 0.561], ["O", 0.1977, 0.7543, 0.4005], ["O", 0.7248, 0.5601, 0.778], ["O", 0.0483, 0.7819, 0.7725], ["O", 0.6744, 0.93, 0.3863], ["B", 0.2388, 0.2809, 0.4214], ["B", 0.978, 0.8429, 0.7495], ["O", 0.1062, 0.6651, 0.7031], ["O", 0.4434, 0.8161, 0.8254], ["Hf", 0.0512, 0.3182, 0.4962], ["B", 0.3314, 0.7897, 0.3863], ["O", 0.4209, 0.9261, 0.3688], ["Hf", 0.6617, 0.6699, 0.7232], ["O", 0.3347, 0.4272, 0.8502], ["Hf", 0.9902, 0.4317, 0.7026], ["O", 0.6767, 0.4651, 0.3132], ["O", 0.7953, 0.2382, 0.6826], ["B", 0.1249, 0.7332, 0.7494], ["Hf", 0.5452, 0.4937, 0.826], ["Hf", 0.4216, 0.0868, 0.4002], ["O", 0.7762, 0.8102, 0.6031], ["O", 0.5587, 0.1459, 0.6253], ["O", 0.959, 0.7131, 0.333], ["O", 0.0064, 0.0475, 0.6685], ["O", 0.5188, 0.6739, 0.5725], ["O", 0.6223, 0.5247, 0.8931], ["O", 0.5742, 0.5101, 0.3845], ["O", 0.4578, 0.6397, 0.7067], ["O", 0.4571, 0.424, 0.741], ["O", 0.2696, 0.556, 0.639], ["Hf", 0.9862, 0.1286, 0.7378], ["Hf", 0.9668, 0.8675, 0.6338], ["O", 0.5297, 0.6016, 0.4646], ["O", 0.6968, 0.2088, 0.5315], ["O", 0.0461, 0.111, 0.4719], ["O", 0.4965, 0.2404, 0.7076], ["O", 0.9938, 0.9737, 0.3806], ["O", 0.3298, 0.2575, 0.4522], ["B", 0.4819, 0.3119, 0.7502], ["O", 0.9998, 0.9663, 0.7675], ["O", 0.8862, 0.2076, 0.4459], ["O", 0.216, 0.3835, 0.4411], ["O", 0.7147, 0.4131, 0.6041], ["O", 0.0717, 0.3001, 0.6741], ["Hf", 0.6652, 0.6, 0.5869], ["O", 0.8922, 0.7743, 0.7066], ["O", 0.7223, 0.8758, 0.7231], ["O", 0.73, 0.041, 0.613], ["Hf", 0.5694, 0.7077, 0.3881], ["O", 0.1818, 0.2132, 0.3758], ["O", 0.6085, 0.6521, 0.3157], ["O", 0.8311, 0.0436, 0.811], ["O", 0.331, 0.0231, 0.4739], ["B", 0.1315, 0.0712, 0.3748], ["O", 0.5039, 0.2963, 0.8001], ["O", 0.6393, 0.3827, 0.4728], ["O", 0.9698, 0.2507, 0.5692], ["O", 0.2066, 0.2705, 0.5404], ["O", 0.4958, 0.4847, 0.2217], ["O", 0.2456, 0.5162, 0.5231], ["O", 0.302, 0.2865, 0.6442], ["O", 0.6642, 0.1115, 0.7757], ["O", 0.0647, 0.8556, 0.485], ["B", 0.657, 0.3545, 0.348], ["Hf", 0.857, 0.9985, 0.4338], ["Hf", 0.1006, 0.2005, 0.61], ["O", 0.2155, 0.6067, 0.8383], ["H", 0.5308, 0.5653, 0.2445], ["H", 0.8936, 0.6312, 0.3137], ["H", 0.5494, 0.4409, 0.2319], ["H", 0.61, 0.9651, 0.38], ["H", 0.6721, 0.513, 0.9217], ["H", 0.876, 0.0076, 0.8336], ["H", 0.5927, 0.0865, 0.9027], ["H", 0.3361, 0.4467, 0.887]]}, "definitions": "The barrier for holes is the channel's valence edge less the insulator's, and that for electrons is the insulator's conduction edge less the channel's. By our own rule, the glass's valence edge passes over one filled level for every 20 anions, which in oxides usually puts it 0.2 to 0.7 eV under the highest, and with nitrogen can put it further. Its conduction edge passes over up to as many empty levels that are spread over fewer than ten atoms.", "run_times": ["r²SCAN and HSE06 on the channel in our DFT code, 2 runs (3 to 12 atoms): 8 to 30 s each on 16 vCPUs (AMD EPYC, Intel Xeon).", "melt, quench and vibrations of the glass with PET-MAD, 6 runs (114 atoms): 2,538 to 2,713 s each on 4 vCPUs (AMD EPYC).", "r²SCAN relaxation of the glass in our DFT code, 6 runs (114 atoms): 170 to 969 s each on 16 vCPUs (AMD EPYC, Intel Xeon).", "levels of the glass in our DFT code, once with HSE06 and twice with dielectric-dependent PBE0, 6 runs (114 atoms): 505 to 909 s each on 16 vCPUs (AMD EPYC, Intel Xeon).", "melt and quench of the film with PET-MAD, 16 runs (126 atoms): 1,660 to 2,568 s each on 4 vCPUs (AMD EPYC).", "relaxation of the sheet on the film with PET-MAD and D3, 16 runs (162 atoms): 400 to 730 s each on 4 vCPUs (AMD EPYC).", "r²SCAN+rVV10 relaxation of the stack in our DFT code, 16 runs (162 atoms): 93 to 201 s each on 16 vCPUs (AMD EPYC, Intel Xeon)."]}